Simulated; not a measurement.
{"formula": "La6RuIr2Au", "space_group": "R3", "property": "relaxed structure and formation energy", "method": {"name": "r²SCAN", "program": "our DFT code", "known_error": "On alloys and other crystals with few anions or none in our tests, it missed measured formation enthalpies by 0.05 eV per atom and volumes by 1.5% on average. Its competing phases and elements may have used any of our builds. Put on one zero, their energies agreed within 0.13 meV per atom in nine of ten, but about one magnetic run in fifty ended in another state."}, "notes": ["A learned potential took the relaxation's first steps, and DFT finished it. No distortion of lower symmetry was looked for, except any that an order of spins or orbitals brings, so the crystal may be unstable against one.", "The values with spin–orbit coupling rest on a further run, with no atom moved. All the others leave it out. In our tests on six compounds, our DFT code and VASP differed by 0.01 eV per atom on average in the coupling's effect on the formation energy.", "The hull is built from a list of measured and predicted phases of these elements, in the same method. Most of those were relaxed by a learned potential and then loosely by DFT, which in a few left the potential's cell as it was.", "In our tests the cohesive energies of 22 transition metals missed by 0.4 eV per atom on average, and a compound carries its elements' errors in proportion.", "The states at the Fermi level are averaged over about 0.1 eV.", "A label such as La1 counts that element's sites, in the structure's order.", "The formation energy is relative to double hcp La, hcp Ru, fcc Ir and fcc Au.", "Our list of phases has no other structure of this formula, so none was compared."], "values": {"formation_energy_eV_per_atom": -0.602, "energy_above_hull_meV_per_atom": 67, "cohesive_energy_eV_per_atom": 5.36, "band_gap_eV": 0.0, "states_at_fermi_level_per_eV_per_atom": 0.66, "unenhanced_sommerfeld_coefficient_mJ_per_K2_per_mol_of_atoms": 1.57, "density_g_per_cm3": 8.15, "volume_Å3_per_atom": 30.87, "magnetic_order": "none", "formation_energy_with_spin_orbit_eV_per_atom": -0.584, "band_gap_with_spin_orbit_eV": 0.0, "states_at_fermi_level_with_spin_orbit_per_eV_per_atom": 0.69, "dimensions_of_bonding": 3, "is_polar": true, "nearest_neighbours_Å": {"La–Ru": 2.83, "La–Ir": 2.91, "La–Au": 3.09}, "neighbours": {"La1": "1 Ru at 2.88 Å, 2 Ir at 2.93 and 2.94 Å, 1 Au at 3.09 Å and 8 La at 3.95 to 4.16 Å", "La2": "1 Ru at 2.83 Å, 2 Ir at 2.91 and 2.93 Å, 1 Au at 3.11 Å and 8 La at 3.95 to 4.12 Å", "Ru": "6 La (3 at 2.83 and 3 at 2.88 Å) [octahedron]", "Ir1": "6 La at 2.93 Å [octahedron, angles 86 to 95°]", "Ir2": "6 La (3 at 2.91 and 3 at 2.94 Å) and 1 Au at 3.33 Å", "Au": "6 La (3 at 3.09 and 3 at 3.11 Å) and 1 Ir at 3.33 Å"}, "shortest_distances_of_other_pairs_Å": {"Ru–Ir": 3.42}, "lowest_mixture_of_other_formulas": [{"formula": "La4Ir2Au", "space_group": "Pnma", "share_of_atoms": 0.7, "formation_energy_eV_per_atom": -0.819, "structure_is_by_analogy": true}, {"formula": "La2Ru", "space_group": "Pnma", "share_of_atoms": 0.3, "formation_energy_eV_per_atom": -0.319, "structure_is_from": "OQMD"}], "energy_above_that_mixture_meV_per_atom": 67}, "structure": {"cell": {"a": 7.287, "c": 20.135}, "sites": [["La", "9b", 0.0021, 0.3456, 0], ["La", "9b", 0.005, 0.6447, 0.1737], ["Ru", "3a", 0, 0, 0.5876], ["Ir", "3a", 0, 0, 0.418], ["Ir", "3a", 0, 0, 0.9239], ["Au", "3a", 0, 0, 0.0892]], "relaxed_in": "r²SCAN", "before_relaxation": {"source": "a calculated one from the Alexandria database", "space_group": "R3", "cell": {"a": 7.298, "c": 20.129}, "sites": [["La", "9b", 0.0021, 0.3485, 0], ["La", "9b", 0.0021, 0.6452, 0.1736], ["Ru", "3a", 0, 0, 0.5867], ["Ir", "3a", 0, 0, 0.4191], ["Ir", "3a", 0, 0, 0.925], ["Au", "3a", 0, 0, 0.0877]]}}, "notes_on_the_results": {"notes": ["No lower state came from starting with parallel or opposed spins."]}, "run_times": {"relaxation_and_ground_state": ["The learned potential PET-MAD, first guess at the structure, which DFT may not use (10 atoms): 14 s on 4 vCPUs (AMD EPYC).", "Our DFT code, r²SCAN single point, 6 runs (10 atoms): from 15 s (100 k-points, light settings) to 62 s (50 k-points, spin-polarised) on 4 vCPUs (AMD EPYC), summing to 3.6 min.", "Our DFT code, r²SCAN single point, 5 runs: from 19 s (10 atoms, 324 k-points) to 29 s (10 atoms, 100 k-points, spin-polarised, light settings) on 16 vCPUs (AMD EPYC), summing to 1.9 min.", "Our DFT code, r²SCAN relaxation (10 atoms, 5×5×5 k-mesh, 7 steps): 26 s on 16 vCPUs (AMD EPYC).", "Our DFT code, r²SCAN single point with band energies (10 atoms, 196 k-points, bands at 145 k-points): 30 s on 16 vCPUs (AMD EPYC).", "Our DFT code, r²SCAN single point with density of states (10 atoms, 4×4×4 k-mesh, 8×8×8 k-mesh for the density of states): 17 s on 16 vCPUs (AMD EPYC).", "Our DFT code, r²SCAN+SOC single point with density of states (10 atoms, 4×4×4 k-mesh, 8×8×8 k-mesh for the density of states): 74 s on 16 vCPUs (AMD EPYC).", "Together these used 86 vCPU-minutes."]}}